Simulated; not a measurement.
{"formula": "La2YMgO", "space_group": "P4/mmm", "property": "Bader charges", "method": {"name": "r²SCAN+rVV10, with Bader's analysis of the density", "program": "our DFT code", "known_error": "In our tests on over 100 crystals, our DFT code's and VASP's mean charges of an element differed by 0.01 e in the median, and by about 0.3 e at most, in perchlorates, where our DFT code's match a calculation with all the electrons."}, "notes": ["A Bader charge is not an oxidation state: in a salt it's usually smaller, and in an alloy it also counts how the atoms share the space.", "Our own script averages the atoms' charges, and gives any maximum of the density on a bond between two like atoms of a non-metal or metalloid to those atoms.", "Electrons between the atoms, as in an electride, count as an atom's unless the density has a maximum there."], "structure": {"cell": {"a": 5.172, "c": 4.721}, "sites": [["La", "2e", 0, 0.5, 0.5], ["Y", "1a", 0, 0, 0], ["Mg", "1c", 0.5, 0.5, 0], ["O", "1b", 0, 0, 0.5]], "relaxed_in": "r²SCAN+rVV10", "starting_structure": "a calculated one from the Alexandria database"}, "values": {"mean_charges_e": {"La": 0.68, "Y": 0.71, "Mg": -0.54, "O": -1.52}, "mean_basin_volumes_Å3": {"La": 29.9, "Y": 25.8, "Mg": 27.8, "O": 13.0}}, "ground_state": {"method": "r²SCAN+rVV10", "program": "our DFT code", "energy_above_hull_meV_per_atom": 38, "magnetic_order": "none"}, "run_times": {"this_property": ["Our DFT code, r²SCAN+rVV10 single point with Bader charges (5 atoms, 686 k-points): 19 s on 4 vCPUs (AMD EPYC)."]}}